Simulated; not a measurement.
{"formula": "Rb(O2)F2", "space_group": "P-1", "property": "orbital make-up of the electronic states", "method": {"name": "r²SCAN+rVV10, with Löwdin's projections of the states", "program": "our DFT code", "known_error": "In our tests on 61 crystals, our DFT code and VASP agreed within 0.05 eV on a centre and 1 point on a share nine times in ten, but another choice of orbitals often changes a share by 10 to 60% of itself, and typically moves a centre by 0.1 eV, or by 0.3 for an early metal's d and 0.7 for a metal's p."}, "notes": ["Our DFT code projects the states on free atoms' orbitals, made orthogonal by Löwdin's method, and our own script averages over energy, so counts and shares are approximate.", "A shell's centre is the mean energy of the middle 80% of its filled states, over all its element's atoms, and its marks are the means around their 10% and 90% points. Its count includes its share of the bonds, so a formally empty shell has one too.", "What a shell has below the lowest energy that is counted, as in the 2s bands of N, O and F, is left out, so its count can be short.", "Energies are from the valence-band top, and states are counted down to −12 eV, or −17 for Rb 4p. A shell may have gaps between its marks, so its centre is a mean and needn't be a level. Weight in a distant band can pull a mark far out, and the centre too.", "The shares of the highest filled and the lowest empty state are means over any states that are degenerate with them. Those within 0.3 eV can differ, since a flatter band nearby can outweigh that state.", "The rest of the states lies in shells that aren't named, such as most elements' outer s, or in no orbital, as between the atoms. Most metals' empty p shells aren't projected on, so their neighbours' counts and shares take in part of that weight.", "These states are calculated without spin–orbit coupling, which would split Rb 4p.", "The remaining notes are on the crystal's structure and ground state.", "Where the moments lie on non-metals, the gap in r²SCAN+rVV10 can be far narrower than a hybrid functional's.", "r²SCAN+rVV10 can choose the wrong magnetic order, or give one to a crystal that really has none."], "caution": "The crystal's structure or ground state is in some doubt; see the notes after the results.", "structure": {"cell": {"a": 3.919, "b": 4.027, "c": 6.145, "alpha": 79.29, "beta": 76.53, "gamma": 65.81}, "sites": [["Rb", "1a", 0, 0, 0], ["O", "2i", 0.4968, 0.6437, 0.5049], ["F", "2i", 0.2694, 0.3163, 0.2393]], "relaxed_in": "r²SCAN+rVV10", "starting_structure": "a calculated one from the Alexandria database"}, "values": {"filled_shells": {"Rb 4p": {"electrons_per_atom": 6.0, "centre_eV": -6.91, "lower_mark_eV": -7.2, "upper_mark_eV": -6.7}, "O 2p": {"electrons_per_atom": 3.5, "centre_eV": -6.14, "lower_mark_eV": -8.3, "upper_mark_eV": -0.6}, "F 2p": {"electrons_per_atom": 5.6, "centre_eV": -0.59, "lower_mark_eV": -1.3, "upper_mark_eV": -0.2}}, "shares_within_0.3_eV_of_the_valence_band_top_percent": {"F 2p": 73, "O 2p": 25, "the rest": 2}, "shares_within_0.3_eV_of_the_conduction_band_bottom_percent": {"O 2p": 63, "F 2p": 35, "the rest": 2}, "shares_of_the_highest_filled_state_percent": {"F 2p": 93, "O 2p": 3, "the rest": 5}, "shares_of_the_lowest_empty_state_percent": {"O 2p": 65, "F 2p": 33, "the rest": 2}}, "ground_state": {"method": "r²SCAN+rVV10", "program": "our DFT code", "energy_above_hull_meV_per_atom": 65, "magnetic_order": "antiferromagnetic", "kind_of_order_is_decided_in_this_method": false}, "notes_on_the_results": {"notes": ["The highest energy at which Rb 4p holds most of the states is −6.69 eV, with no empty range between that and the next filled states.", "The remaining notes are on the crystal's structure and ground state.", "The crystal's relaxation began in space group C2/m with 5 atoms in the primitive cell, and didn't keep that symmetry.", "Started from a learned potential's guess instead, DFT relaxes the crystal into another form, with space group C2/m and 14.60 Å³ per atom, which is 14 meV per atom lower, and which the energy above the hull doesn't count.", "The magnetic order is undecided, since the lowest states are too close to rank with confidence.", "The pattern of the opposed spins is in doubt, since the order that was lowest in rougher runs seems to lack a change of structure by which the ground state gained. The gap depends on the order: in r²SCAN+rVV10 and on the same k-points, another state, with a net moment of 1.0 μB per formula unit, has a gap that is 0.14 eV narrower."]}, "run_times": {"this_property": ["Our DFT code, r²SCAN+rVV10 single point with density of states (10 atoms, 140 k-points, 1,120-point k-mesh for the density of states, spin-polarised): 20 s on 16 vCPUs (AMD EPYC)."]}}